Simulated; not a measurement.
{"formula": "Tl3TmSb2Se6", "space_group": "C2/m", "property": "effective masses", "method": {"name": "r²SCAN+rVV10 without spin–orbit coupling or phonons, as the bare bands' conductivity masses, averaged over each edge's carriers at 300 K", "program": "Our DFT code and BoltzTraP2 26.3.1", "known_error": "Without spin–orbit coupling, masses in compounds of Tl, Pb, Bi, Po or At can be far off, and in our tests on two lead chalcogenides were about four times the measured ones or more."}, "notes": ["A carrier's mass is the harmonic mean over directions.", "The distance to the next band is the least at one k-point, among the states within 0.1 eV of the edge.", "Spin–orbit coupling on its heavy atoms can change the masses markedly.", "Real 4f levels, which are left out, can lie within the gap, and then take the place of a band edge.", "Coordinates of k are in the reciprocal axes of the conventional cell.", "The remaining notes are on the crystal's structure and ground state.", "Tm is calculated as trivalent, with its 4f electrons held in the core, so their moment and levels are left out. Its PAW file is pslibrary's, regenerated with an added f projector that was set by agreement with VASP.", "Tm's empty 4f level may really lie below the conduction band, and narrow the gap.", "Without spin–orbit coupling, a narrow gap in r²SCAN+rVV10 of a compound of Sb, Te, Hg or Tl can be too wide as well as too narrow.", "With spin–orbit coupling a gap in r²SCAN+rVV10 is usually too narrow, so it needn't be nearer the real one than the gap without.", "The ground state's values with spin–orbit coupling are our DFT code's without it, plus the changes that VASP finds in r²SCAN, since our DFT code can't add it with our PAW files that hold 4f electrons in the core."], "caution": "The crystal's structure or ground state is in some doubt; see the notes after the results.", "structure": {"cell": {"a": 7.169, "b": 12.42, "c": 7.945, "beta": 107.49}, "sites": [["Tl", "2a", 0, 0, 0], ["Tl", "4g", 0, 0.3336, 0], ["Tm", "2d", 0, 0.5, 0.5], ["Sb", "4h", 0, 0.1666, 0.5], ["Se", "4i", 0.2407, 0, 0.7072], ["Se", "8j", 0.2335, 0.3359, 0.7082]], "relaxed_in": "r²SCAN+rVV10", "starting_structure": "a calculated one from the Alexandria database"}, "values": {"electron_mass_mₑ": 0.23, "electron_masses_by_direction_mₑ": {"at 7° from [10−1]": 0.14, "along b": 0.34, "at 14° from [101]": 0.39}, "electron_density_of_states_mass_mₑ": 0.27, "effective_density_of_conduction_states_at_300_K_per_cm3": 3.5e+18, "conduction_bottom_at": "zone-boundary point k = (0, 1, 0)", "distance_to_the_next_conduction_band_eV": 0.8, "hole_mass_mₑ": 0.97, "hole_masses_by_direction_mₑ": {"at 14° from c": 0.76, "across that direction": 1.1}, "hole_density_of_states_mass_mₑ": 1.2, "effective_density_of_valence_states_at_300_K_per_cm3": 3.2e+19, "valence_top_at": "zone-boundary point k = (0, 0, 0.5)", "distance_to_the_next_valence_band_eV": 0.38}, "ground_state": {"method": "r²SCAN+rVV10", "program": "our DFT code", "energy_above_hull_meV_per_atom": 4, "magnetic_order_without_4f_moments": "none"}, "notes_on_the_results": {"notes": ["The remaining notes are on the crystal's structure and ground state.", "The ground state's band edges weren't searched for again with spin–orbit coupling, so its gap with that may be too wide."]}, "run_times": {"this_property": ["Our DFT code, r²SCAN+rVV10 single point with band energies, 6 runs (12 atoms, 30 k-points): from 15 s (bands at 53 k-points) to 39 s (bands at 320 k-points) on 16 vCPUs (Intel Xeon), summing to 3.1 min.", "BoltzTraP2, band interpolation and Boltzmann transport (12 atoms, 3 bands, 778 irreducible k-points): 26 s on 4 vCPUs (AMD EPYC).", "Together these used 51 vCPU-minutes."]}}